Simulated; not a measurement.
{"formula": "Tl3VSe4", "space_group": "I-43m", "property": "effective masses", "method": {"name": "r²SCAN+rVV10 without spin–orbit coupling or phonons, as the bare bands' conductivity masses, averaged over each edge's carriers at 300 K", "program": "The DFT code and BoltzTraP2 26.3.1", "known_error": "In our tests against HSE06 with spin–orbit coupling, r²SCAN's mean masses were 8% off for the electrons of 12 semiconductors and 13% off for the holes of nine, which were mostly too light."}, "notes": ["The distance to the next band is the least at one k-point, among the states within 0.1 eV of the edge.", "Spin–orbit coupling on its heavy atoms can change the masses markedly.", "The remaining notes are on the crystal's structure and ground state.", "The gap in r²SCAN+rVV10 is typically 20 to 30% too narrow, by our tests."], "caution": "Some of these results are doubtful; see the notes after them.", "values": {"electron_mass_mₑ": 2.0, "electron_density_of_states_mass_mₑ": 6.0, "effective_density_of_conduction_states_at_300_K_per_cm3": 3.7e+20, "conduction_bottom_at": "N", "distance_to_the_next_conduction_band_eV": 0.02, "hole_mass_mₑ": 1.2, "hole_density_of_states_mass_mₑ": 5.3, "effective_density_of_valence_states_at_300_K_per_cm3": 3.1e+20, "valence_top_at": "N", "distance_to_the_next_valence_band_eV": 0.0}, "structure": {"cell": {"a": 7.729}, "sites": [["Tl", "6b", 0, 0.5, 0.5], ["V", "2a", 0, 0, 0], ["Se", "8c", 0.1703, 0.1703, 0.1703]], "relaxed_in": "r²SCAN+rVV10", "starting_structure": "a calculated one from the Materials Project"}, "ground_state": {"method": "r²SCAN+rVV10", "program": "dft", "energy_above_hull_meV_per_atom": 0, "magnetic_order": "none"}, "notes_on_the_results": {"notes": ["With spin–orbit coupling the valence top is at H, so the holes' masses may differ from these."]}, "run_times": {"this_property": ["r²SCAN+rVV10 single point with band energies (8 atoms, 4×4×4 k-mesh, bands at 16 k-points): 9 s on 4 vCPUs (AMD EPYC).", "r²SCAN+rVV10 single point with band energies, 5 runs (8 atoms, 4×4×4 k-mesh): from 9 s (bands at 88 k-points) to 19 s (bands at 320 k-points) on 16 vCPUs (AMD EPYC), summing to 75 s.", "BoltzTraP2, band interpolation and Boltzmann transport (8 atoms, 8 bands, 494 irreducible k-points): 14 s on 4 vCPUs (AMD EPYC).", "Together these used 22 vCPU-minutes."]}}